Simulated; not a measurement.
{"formula": "PdCrTeO6", "space_group": "P4_2nm", "property": "plasma frequency and Fermi velocity", "method": {"name": "r²SCAN", "program": "The DFT code and BoltzTraP2 26.3.1", "known_error": "In our tests on 28 metals, its plasma frequencies missed the measured ones by 13% in the median and were mostly too high, most of all in the magnets Fe and FeSn, at 1.7 and 2.6 times the measured."}, "notes": ["BoltzTraP2 interpolated the bands from 444 irreducible k-points. The sums over the Fermi surface are at 300 K, without spin–orbit coupling, averaged over magnetic domains. The plasma frequency is Drude's, unscreened. All electrons are taken to have one mean free path λ, which isn't calculated. Correlations that make electrons heavier are left out.", "These are the figures of the magnetic order that is given, and can change much with that order.", "The remaining notes are on the crystal's structure and ground state.", "Without a U, r²SCAN can turn an insulating oxide or halide with moments into a metal.", "r²SCAN can give a metal moments that are too large, or that the real one lacks, and can choose the wrong order."], "caution": "Some of these results are doubtful; see the notes after them.", "values": {"plasma_frequency_eV": 2.11, "rms_fermi_velocity_1e5_m_per_s": 3.59, "resistivity_times_mean_free_path_1e-16_ohm_m2": 41.2, "lowest_plasma_frequency_eV": 0.15, "highest_plasma_frequency_eV": 2.58, "resistivity_times_mean_free_path_along_best_axis_1e-16_ohm_m2": 27.5, "resistivity_times_mean_free_path_along_worst_axis_1e-16_ohm_m2": null, "spin_polarisation_of_current_percent": 33}, "structure": {"cell": {"a": 4.61, "c": 9.259}, "sites": [["Pd", "2a", 0, 0, 0], ["Cr", "2a", 0, 0, 0.3319], ["Te", "2a", 0, 0, 0.6664], ["O", "4c", 0.1857, 0.1857, 0.5019], ["O", "4c", 0.1974, 0.1974, 0.8232], ["O", "4c", 0.2018, 0.2018, 0.1731]], "relaxed_in": "r²SCAN", "starting_structure": "a calculated one from the Alexandria database"}, "ground_state": {"method": "r²SCAN", "program": "dft", "energy_above_hull_meV_per_atom": 41, "magnetic_order": "ferrimagnetic", "kind_of_order_is_decided_in_this_method": false}, "notes_on_the_results": {"notes": ["The plasma frequency is 2.58 eV in the ab plane and 0.15 along c, with a root mean square of 2.11.", "The resistivity times λ is 27.5 × 10⁻¹⁶ Ω m² in the ab plane and 7200 along c, with a harmonic mean of 41.2. A product of over 999 isn't given as a value, since it is only rough, and the k-mesh's noise can make it far too low.", "The mean plasma frequency is 1.72 eV for the majority spin and 1.22 eV for the minority spin, which add in squares. In these sums the two spins have 0.09 and 0.05 states per eV and atom, with root-mean-square velocities of 3.71 and 3.38 × 10⁵ m/s. With one relaxation time, the current's spin polarisation is 33%, in favour of the majority spin.", "A plasma frequency under 0.2 eV may be mostly the k-mesh's noise.", "The remaining notes are on the crystal's structure and ground state.", "The magnetic order is undecided, since the lowest states are too close to rank with confidence.", "In its magnetic order, a distortion strains the crystal by up to 0.3% and shifts atoms by up to 0.05 Å, which is averaged out in the structure that is given."]}, "run_times": {"this_property": ["r²SCAN single point with band energies, 5 runs (18 atoms, 486 k-points, spin-polarised): from 55 s (bands at 80 k-points) to 2.9 min (bands at 320 k-points) on 16 vCPUs, summing to 8.0 min.", "BoltzTraP2, band interpolation and Boltzmann transport, 3 runs (18 atoms, 6 bands): from 3 s (80 irreducible k-points) to 4 s (444 irreducible k-points) on 4 vCPUs (AMD EPYC), summing to 10 s.", "Together these used 2.1 vCPU-hours."]}}